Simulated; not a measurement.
{"formula": "MnHfSe4", "space_group": "P2/m", "property": "band gap", "method": {"name": "HSE06, without phonons or spin–orbit coupling", "program": "dft", "known_error": "In our tests on 44 magnetic insulators of 3d metals, HSE06 missed the measured gap, mostly an edge of absorption, by 0.7 eV on average, and was usually too wide."}, "notes": ["Whether the gap is direct is judged in the zone of the magnetic cell, which is twice as large as the crystal's primitive cell and folds its bands.", "HSE06 can hold up moments and open a false gap in a compound that is really a metal, as many with one d electron or a mixed valence are.", "The remaining notes are on the crystal's structure and ground state.", "r²SCAN+rVV10 can give a metal moments that are too large, or that the real one lacks, and can choose the wrong order."], "caution": "The crystal's structure or ground state is in some doubt; see the notes after the results.", "values": {"band_gap_eV": 0.18, "gap_type": "indirect", "least_direct_gap_eV": 0.47}, "structure": {"cell": {"a": 6.256, "b": 3.669, "c": 6.072, "beta": 90.54}, "sites": [["Mn", "1a", 0, 0, 0], ["Hf", "1e", 0.5, 0.5, 0], ["Se", "2m", 0.3185, 0, 0.7443], ["Se", "2n", 0.1489, 0.5, 0.2397]], "relaxed_in": "r²SCAN+rVV10", "starting_structure": "a calculated one from the Alexandria database"}, "ground_state": {"method": "r²SCAN+rVV10", "program": "dft", "energy_above_hull_meV_per_atom": 55, "band_gap_eV": 0.0, "band_gap_with_spin_orbit_eV": 0.0, "magnetic_order": "antiferromagnetic", "kind_of_order_is_decided_in_this_method": false}, "notes_on_the_results": {"notes": ["The remaining notes are on the crystal's structure and ground state.", "The magnetic order is undecided, since the lowest states are too close to rank with confidence.", "The ground state's bands, in r²SCAN+rVV10, touch or overlap only slightly, and that functional can close a real gap.", "Spin–orbit coupling takes the ground state's density of states at the Fermi level from 0.04 to 0.16 per eV per atom."]}, "run_times": {"this_property": ["HSE06 single point with band energies, 2 runs (12 atoms, 70 k-points, spin-polarised): 2.2 min (bands at 5 k-points) and 2.5 min (bands at 8 k-points) on 16 vCPUs (AMD EPYC).", "PBEsol+U single point, 2 runs (12 atoms, 8 k-points, spin-polarised): 8 to 14 s each on 4 vCPUs (AMD EPYC).", "PBEsol+U search for the lowest filling of the orbitals (12 atoms, 8 k-points, spin-polarised, light settings): 24 s on 4 vCPUs (AMD EPYC).", "HSE06 single point with band energies (12 atoms, 70 k-points, bands at 8 k-points, spin-polarised): 7.7 min on 32 vCPUs (AMD EPYC).", "Together these used 5.4 vCPU-hours."]}}